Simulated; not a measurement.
{"kind": "a ferroelectric domain wall in a random alloy", "material": "Al₀.₁₆₇Ga₀.₈₃₃N", "phase": "wurtzite (P6₃mc), whose non-polar parent has flat hexagonal layers. That phase is assumed, and needn't be the stable one, nor switch in practice", "condition": "on its own relaxed lattice", "wall": "180° wall on (10-10), the zigzag inversion boundary IDB*", "method": "Plane-wave PAW DFT at 0 K, with no applied field and no zero-point energy, in the DFT code, whose builds are named with the runs below. The main method is r²SCAN+rVV10, on whose forces the structures were relaxed. The periodic cell has 216 sites and two walls, and is 25 Å long. It holds one random arrangement (number 3), with the guests spread evenly over the planes, and its lattice is the single domain's, relaxed in the host's shape. The wall's energy is the mean of four walls, from two cells in which the domains have changed places, so that the alloy's local preference for either domain cancels. One wall was then put at four places, 2.7 Å apart, which climbing elastic bands join, with the wall held flat, so that all the rows of atoms in one plane reverse together. A wall that moves row by row meets lower barriers. The learned potential PET-MAD proposed starts and steps. It relaxed 6 shaken copies of each single domain, 11 of each place of the wall and several starting paths for each band, and DFT tried the lowest. A copy of a single domain in which a row had reversed wasn't counted, though in a rich alloy one can be lower. The values in r²SCAN, PBEsol, LDA and HSE06 are single points on the main method's structures, stretched as each one's lattice of the pure host is, which tend to agree better than separate relaxations would. In a rich alloy the pure host's stretch leaves the other methods under stress. The DFT code's energies are on a shifted 2×2×1 k-mesh, at a cutoff of 540 eV (510 in HSE06). Its search for lower electronic states was on for each of those points, which were closed shells, without spin.", "numerical_checks": "One arrangement in a small cell is only a sample. Along one series of AlScN the wall's energy strayed from a smooth trend by up to about 20%. Barriers hold only for the cell that is named, since in AlN eight lone defects' effects on one changed by 100% of their mean size, on average, in a cell of twice the area.", "series": ["The 180° wall on (10-10), the zigzag inversion boundary IDB*, in AlN alloyed with Ga, in arrangement 3, changing the share of its Al that is replaced", "The 180° wall on (10-10), the zigzag inversion boundary IDB*, in AlN with about 83% of its Al replaced, in arrangement 3, changing the guests"], "lab_check": "No measured barrier or binding energy was found, nor any directly measured wall energy, so those are unchecked. The main method met five of six marks on walls' structure and gap, which were set beforehand. At GaN's (10-10) wall one domain's Ga layers lie 7.5 pm along c from the other's N layers, against a measured 8 ± 1 (7% less), and the wall expands by 4.7 pm, against 0 ± 4, which is the miss (1.7% of the planes' spacing; Labat et al., doi:10.1021/acsnano.5b03857). That plane is lower than (11-20), as is seen. The gap there is unchanged within 0.4%, where luminescence suggests a fall of 0.55% (arXiv:1607.04036). That met its mark only barely, so small changes of a gap shouldn't be trusted. In GaN with 31% Sc, the steps between facing columns are 2% larger for the metals, and 15% smaller for N, than those imaged in a film that its authors modelled at that share (arXiv:2312.08645).", "wall_energy_mJ_per_m2": {"r²SCAN+rVV10": 337, "r²SCAN": 321, "PBEsol": 316, "LDA": 338, "HSE06": 314}, "mean_barrier_of_the_three_steps_in_both_directions_mJ_per_m2": {"r²SCAN+rVV10": 566, "r²SCAN": 564, "PBEsol": 530, "LDA": 559, "HSE06": 567}, "agreement": "The methods agree on the sign of the wall's energy, and span 7% of the largest value. The methods agree on the sign of the mean barrier to one step of the wall, and span 7% of the largest value.", "frame": "The wall lies in the xy plane, with the domain A above it and B below, and a step moves it upwards, so that B grows. From the non-polar parent, A's cations are shifted against its anions towards +x, and B's towards −x, and at a 90° wall both towards +z as well. A row is a line of atoms along x.", "steps": [{"band": 1, "cations_in_the_rows_that_reverse": {"Ga": 10, "Al": 2}, "barrier_upwards_and_downwards_eV": {"r²SCAN+rVV10": [3.414, 3.372], "r²SCAN": [3.407, 3.366], "PBEsol": [3.225, 3.188], "LDA": [3.346, 3.317], "HSE06": [3.417, 3.386]}}, {"band": 2, "cations_in_the_rows_that_reverse": {"Ga": 10, "Al": 2}, "barrier_upwards_and_downwards_eV": {"r²SCAN+rVV10": [3.507, 3.549], "r²SCAN": [3.503, 3.542], "PBEsol": [3.285, 3.323], "LDA": [3.411, 3.441], "HSE06": [3.518, 3.547]}}, {"band": 3, "cations_in_the_rows_that_reverse": {"Ga": 10, "Al": 2}, "barrier_upwards_and_downwards_eV": {"r²SCAN+rVV10": [3.438, 3.427], "r²SCAN": [3.43, 3.42], "PBEsol": [3.241, 3.23], "LDA": [3.36, 3.353], "HSE06": [3.435, 3.43]}}], "in_r²SCAN+rVV10": {"lattice_Å": {"a": 3.164, "c": 5.145}, "shift_between_the_domains_as_a_share_of_the_pure_host's": 1.074, "wall's_area_in_the_cell_Å2": 97.7, "pure_host's_wall_energy_mJ_per_m2": 257, "bonds_and_charges": {"about": "An ion's neighbours are the counter-ions within 1.27 times the mean of its three shortest bonds.", "in_a_single_domain": {"Ga": {"ions_by_number_of_neighbours": {"4": 90}, "shortest_mean_longest_bond_Å": [1.934, 1.943, 1.965], "least_and_most_Bader_charge": [1.66, 1.67]}, "N": {"least_and_most_Bader_charge": [-2.28, -1.67]}, "Al": {"ions_by_number_of_neighbours": {"4": 18}, "shortest_mean_longest_bond_Å": [1.886, 1.893, 1.906], "least_and_most_Bader_charge": [2.5, 2.5]}}, "within_2.9_Å_of_the_walls": {"Ga": {"ions_by_number_of_neighbours": {"4": 40}, "shortest_mean_longest_bond_Å": [1.915, 1.937, 1.995], "least_and_most_Bader_charge": [1.66, 1.69]}, "N": {"least_and_most_Bader_charge": [-2.29, -1.67]}, "Al": {"ions_by_number_of_neighbours": {"4": 8}, "shortest_mean_longest_bond_Å": [1.87, 1.888, 1.914], "least_and_most_Bader_charge": [2.5, 2.5]}}}}, "gap_on_the_k-mesh,_which_misses_Γ,_in_a_single_domain_and_with_the_walls_eV": {"r²SCAN+rVV10": [3.56, 3.59], "HSE06": [4.43, 4.46]}, "structure_in_r²SCAN+rVV10": {"about": "The atoms within 2.9 Å of the plane where the domains were joined, in Å.", "cell": [[10.291, 0.0, 0.0], [0.0, 9.491, 0.0], [-0.023, 1.581, 24.748]], "atoms": ["Ga -0.360 6.320 -1.848", "N 2.877 6.286 -1.831", "Ga -0.375 -0.006 -1.840", "N 2.847 -0.003 -1.855", "Ga -0.361 3.173 -1.850", "N 2.824 3.202 -1.835", "Al 4.769 6.331 -1.827", "N 7.994 6.329 -1.845", "Ga 4.781 -0.012 -1.823", "N 7.971 -0.005 -1.837", "Ga 4.767 3.168 -1.822", "N 7.990 3.163 -1.843", "Ga 2.241 7.893 -0.976", "N 0.262 7.903 -0.968", "Ga 2.229 1.587 -0.979", "N 0.251 1.582 -0.971", "Al 2.226 4.751 -0.967", "N 0.316 4.747 -0.982", "Ga 7.349 7.898 -0.950", "N 5.354 7.869 -0.918", "Ga 7.358 1.585 -0.950", "N 5.370 1.579 -0.909", "Ga 7.360 4.748 -0.966", "N 5.381 4.783 -0.974", "Ga 0.334 7.912 0.971", "N 2.311 7.912 0.962", "Ga 0.330 1.576 0.968", "N 2.307 1.575 0.957", "Ga 0.348 4.745 0.960", "N 2.337 4.745 0.916", "Al 5.482 7.917 0.972", "N 7.391 7.904 0.992", "Al 5.489 1.568 0.977", "N 7.397 1.585 0.992", "Ga 5.465 4.747 0.972", "N 7.441 4.744 0.966", "Ga 2.959 9.491 1.833", "N -0.308 9.489 1.855", "Ga 2.935 3.163 1.829", "N -0.287 3.165 1.849", "Ga 2.937 6.323 1.834", "N -0.288 6.324 1.850", "Ga 8.044 9.490 1.859", "N 4.915 9.491 1.856", "Ga 8.064 3.166 1.854", "N 4.877 3.122 1.836", "Ga 8.062 6.322 1.854", "N 4.878 6.365 1.840"]}, "run_times": ["r²SCAN+rVV10 relaxation of the unit cell, with starts or steps proposed by the learned potential PET-MAD, and its Berry phases (4 atoms): 26 s on 8 vCPUs (AMD EPYC).", "r²SCAN+rVV10 relaxations and elastic bands of a clean wall in the DFT code, with starts or steps proposed by the learned potential PET-MAD (36 atoms): 259 s on 8 vCPUs (AMD EPYC).", "r²SCAN+rVV10 single points, with a search for lower electronic states (36 atoms): 39 s on 8 vCPUs (AMD EPYC).", "r²SCAN+rVV10 relaxations of the alloy's two single domains, in the DFT code, with starts or steps proposed by the learned potential PET-MAD (216 atoms): 645 s on 16 vCPUs (AMD EPYC).", "r²SCAN+rVV10 relaxations of the alloy with the wall at one place, in the DFT code, with starts or steps proposed by the learned potential PET-MAD, 5 runs (216 atoms): 275 to 386 s each on 16 vCPUs (AMD EPYC, Intel Xeon).", "r²SCAN+rVV10 elastic bands of one step of the wall, in the DFT code, with starts or steps proposed by the learned potential PET-MAD, 3 runs (216 atoms): 1,434 to 1,730 s each on 16 vCPUs (AMD EPYC, Intel Xeon).", "r²SCAN+rVV10 single points, with a search for lower electronic states (216 atoms): 519 s on 16 vCPUs (AMD EPYC).", "r²SCAN relaxation of the unit cell, with starts or steps proposed by the learned potential PET-MAD, and its Berry phases (4 atoms): 22 s on 8 vCPUs (AMD EPYC).", "r²SCAN single points, with a search for lower electronic states (216 atoms): 588 s on 16 vCPUs (AMD EPYC).", "PBEsol relaxation of the unit cell, with starts or steps proposed by the learned potential PET-MAD, and its Berry phases (4 atoms): 20 s on 8 vCPUs (AMD EPYC).", "PBEsol single points, with a search for lower electronic states (216 atoms): 329 s on 16 vCPUs (AMD EPYC).", "LDA relaxation of the unit cell, with starts or steps proposed by the learned potential PET-MAD, and its Berry phases (4 atoms): 17 s on 8 vCPUs (AMD EPYC).", "LDA single points, with a search for lower electronic states (216 atoms): 422 s on 16 vCPUs (AMD EPYC).", "HSE06 relaxation of the unit cell, with starts or steps proposed by the learned potential PET-MAD (4 atoms): 19 s on 8 vCPUs (AMD EPYC).", "HSE06 single points, with a search for lower electronic states (216 atoms): 200 s on one H200."]}